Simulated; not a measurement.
{"formula": "Mg5Ni", "space_group": "C2/m", "property": "orbital make-up of the electronic states", "method": {"name": "r²SCAN, with Löwdin's projections of the states", "program": "our DFT code", "known_error": "In our tests on 61 crystals, our DFT code and VASP agreed within 0.05 eV on a centre and 1 point on a share nine times in ten, but another choice of orbitals often changes a share by 10 to 60% of itself, and typically moves a centre by 0.1 eV, or by 0.3 for an early metal's d and 0.7 for a metal's p."}, "notes": ["Our DFT code projects the states on free atoms' orbitals, made orthogonal by Löwdin's method, and our own script averages over energy, so counts and shares are approximate.", "A shell's centre is the mean energy of the middle 80% of its filled states, over all its element's atoms, and its marks are the means around their 10% and 90% points. Its count includes its share of the bonds, so a formally empty shell has one too.", "Energies are from the Fermi level, and states are counted down to −12 eV. A shell may have gaps between its marks, so its centre is a mean and needn't be a level. Weight in a distant band can pull a mark far out, and the centre too.", "Densities of states are of both spins, and are converged to about 5%, except beside narrow peaks and in dips. Those at the Fermi level are averaged over about 0.1 eV, so beside a steep edge they take in its tail."], "caution": "Some of these results are doubtful; see the notes after them.", "values": {"filled_shells": {"Ni 3d": {"electrons_per_atom": 9.2, "centre_eV": -1.6, "lower_mark_eV": -2.4, "upper_mark_eV": -0.9}}, "states_at_the_fermi_level_per_eV_per_atom": 0.32, "mean_states_per_eV_per_atom_in_ranges_from_the_fermi_level": {"−1.5 to 0 eV": 0.73, "−0.3 to 0 eV": 0.34, "0 to 0.3 eV": 0.32, "0 to 1.5 eV": 0.37}, "shares_at_the_fermi_level_percent": {"Ni 3d": 22, "the rest": 78}, "states_at_the_fermi_level_per_eV_per_atom_of_its_element": {"Ni 3d": 0.44}}, "structure": {"cell": {"a": 10.591, "b": 3.218, "c": 7.225, "beta": 110.32}, "sites": [["Mg", "2a", 0, 0, 0], ["Mg", "4i", 0.3361, 0, 0.2067], ["Mg", "4i", 0.3606, 0, 0.6378], ["Ni", "2c", 0, 0, 0.5]], "relaxed_in": "r²SCAN", "starting_structure": "a calculated one from the Alexandria database"}, "ground_state": {"method": "r²SCAN", "program": "our DFT code", "energy_above_hull_meV_per_atom": 40, "magnetic_order": "none"}, "notes_on_the_results": {"notes": ["Within 1.5 eV of the Fermi level the density of states, per eV and atom and averaged over about 0.1 eV, is highest (1.78) at −1.40 eV. It stays above half of that from −2.03 to −1.12 eV, which reaches beyond those 1.5 eV. Within 1.5 eV of the Fermi level it is lowest (0.31) at +0.10 eV.", "The rest of the states lies in shells that aren't named, such as most elements' outer s, or in no orbital, as between the atoms. At the Fermi level it is so large that the named shells are a poor description. Most metals' empty p shells aren't projected on, so their neighbours' counts and shares take in part of that weight."]}, "run_times": {"this_property": ["Our DFT code, r²SCAN single point with density of states (6 atoms, 864 k-points, 4,410-point k-mesh for the density of states): 33 s on 16 vCPUs (AMD EPYC)."]}}